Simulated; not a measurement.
{"formula": "YRh3Si2", "space_group": "P6/mmm", "property": "relaxed structure and formation energy", "method": {"name": "r²SCAN", "program": "dft", "known_error": "On alloys and other crystals with few anions or none in our tests, it missed measured formation enthalpies by 0.05 eV per atom and volumes by 1.5% on average. Its competing phases and elements may have used one too. Put on one zero, their energies agreed within 0.13 meV per atom in nine of ten, but about one magnetic run in fifty ended in another state."}, "notes": ["A learned potential took the relaxation's first steps, and DFT finished it. No distortion of lower symmetry was looked for, except any that an order of spins or orbitals brings, so the crystal may be unstable against one.", "The hull is built from a list of measured and predicted phases of these elements, in the same method. Most of those were relaxed by a learned potential and then loosely by DFT, which in a few left the potential's cell as it was.", "In our tests the cohesive energies of 22 transition metals missed by 0.4 eV per atom on average, and a compound carries its elements' errors in proportion.", "The states at the Fermi level are averaged over about 0.1 eV.", "The formation energy is relative to hcp Y (ferromagnetic in r²SCAN, unlike the real metal; the moments lower it by about 40 meV per atom), fcc Rh and diamond Si.", "A real form can lie above another if it is made at high pressure or temperature. DFT can also misrank two forms, as r²SCAN puts rutile above anatase, and hcp Co above bcc."], "values": {"formation_energy_eV_per_atom": -1.084, "energy_above_hull_meV_per_atom": 48, "cohesive_energy_eV_per_atom": 6.05, "band_gap_eV": 0.0, "states_at_fermi_level_per_eV_per_atom": 0.25, "unenhanced_sommerfeld_coefficient_mJ_per_K2_per_mol_of_atoms": 0.59, "density_g_per_cm3": 7.92, "volume_Å3_per_atom": 15.86, "magnetic_order": "none", "dimensions_of_bonding": 3, "is_polar": false, "nearest_neighbours_Å": {"Rh–Si": 2.41, "Y–Si": 3.17}, "neighbours": {"Y": "6 Si at 3.17 Å, 12 Rh at 3.30 Å and 2 Y at 3.64 Å", "Rh": "4 Si at 2.41 Å, 4 Rh at 2.75 Å and 4 Y at 3.30 Å", "Si": "6 Rh at 2.41 Å, 3 Y at 3.17 Å and 3 Si at 3.17 Å"}, "lowest_mixture_of_other_formulas": [{"formula": "YRh6Si4", "space_group": "P-6m2", "share_of_atoms": 0.458, "formation_energy_eV_per_atom": -1.048, "structure_is_from": "Alexandria"}, {"formula": "YRh2Si", "space_group": "Cmcm", "share_of_atoms": 0.333, "formation_energy_eV_per_atom": -1.097, "structure_is_by_analogy": true}, {"formula": "YRh2Si2", "space_group": "I4/mmm", "share_of_atoms": 0.208, "formation_energy_eV_per_atom": -1.194, "structure_is_from": "the Materials Project"}], "energy_above_that_mixture_meV_per_atom": 11}, "structure": {"cell": {"a": 5.495, "c": 3.638}, "sites": [["Y", "1a", 0, 0, 0], ["Rh", "3g", 0.5, 0, 0.5], ["Si", "2c", "1/3", "2/3", 0]], "relaxed_in": "r²SCAN", "before_relaxation": {"source": "a calculated one from the Materials Project", "space_group": "P6/mmm", "cell": {"a": 5.472, "c": 3.604}, "sites": [["Y", "1a", 0, 0, 0], ["Rh", "3g", 0.5, 0, 0.5], ["Si", "2c", "1/3", "2/3", 0]]}}, "notes_on_the_results": {"notes": ["The crystal lies 48 meV per atom above another structure of this formula, one from the Materials Project in space group Imma. That structure has a formation energy of −1.132 eV per atom and 15.7 Å³ per atom, and is listed with 12 atoms in its primitive cell. On its own mesh of k-points, that structure's gap is zero in r²SCAN. The Materials Project or the COD lists a sample in that space group.", "The relaxed crystal is itself among the listed phases, one from the Materials Project, and the Materials Project or the COD lists a sample in its space group.", "No lower state came from starting with parallel spins."]}, "run_times": {"relaxation_and_ground_state": ["The learned potential PET-MAD, first guess at the structure, which DFT may not use (6 atoms): 13 s on 4 vCPUs (AMD EPYC).", "r²SCAN single point, 5 runs (6 atoms): from 7 s (490 k-points, light settings) to 10 s (1,134 k-points) on 4 vCPUs (AMD EPYC), summing to 43 s.", "r²SCAN relaxation (6 atoms, 490 k-points, 5 steps): 11 s on 4 vCPUs (AMD EPYC).", "r²SCAN relaxation (6 atoms, 1,134 k-points, 4 steps): 4 s on 16 vCPUs (AMD EPYC).", "r²SCAN single point with band energies (6 atoms, 539 k-points, bands at 190 k-points): 12 s on 4 vCPUs (AMD EPYC).", "Together these used 6.3 vCPU-minutes."]}}